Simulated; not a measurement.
{"material": "amorphous P₂Ti₂O₉ on 4H-SiC", "family": "amorphous insulators on GaN and silicon carbide", "design": {"channel": "4H-SiC", "host": "P", "guest": "Ti", "share": 0.5, "nitrogen": 0}, "what": "one periodic stack of amorphous P₂Ti₂O₉ and 4H-SiC(0001), with two interfaces", "formula": "Ti16C120H24O84P16Si120", "method": "Quenched from the melt with the learned potential PET-MAD, and partly relaxed in r²SCAN with the channel's inner planes held. The barriers use this stack's line-up, HSE06 edges for the channel, and dielectric-dependent PBE0 edges for the vibrating glass. The channel is two mirrored halves, whose backs are capped with hydrogen and face each other across a gap.", "check_against_measurements": {"summary": "Barriers for holes were compared with 18 photoemission values from three groups, mostly of simple oxides on GaN. A change of insulator within one group's values was 0.63 eV off, against 1.03 eV for predicting no change, but among the metal oxides alone it was hardly better than predicting no change. Barriers for electrons failed the same check (1.6 eV off, no better than no change), and oxynitrides, the interface's own dipole and the other properties are unchecked.", "properties": {"barrier for holes": {"bar": "missed, with an error in a change of 0.63 eV, where 0.5 was allowed and predicting no change gives 1.03", "least_change_taken_as_resolved": "0.65 eV"}}, "failed": {"barrier for electrons": "an error in a change of 1.63 eV, against a bar of 0.50 and 1.60 for predicting no change"}}, "known_limit": "Against 12 measured cases on GaN and SiC, ten of this method's conduction edges were within about 0.8 eV, as often high as low. MgO's was about 3 eV too low, and that of an oxide of Al and Ti 1.5 eV too high. So a change in the barrier for electrons between insulators was no better than predicting none.", "caveats": ["By our own rule, a cell is partly crystallised if its cations' strongest Bragg peak is over half a perfect crystal's. Glassy ones have 0.15 to 0.4 of it, and some lie between.", "The hybrid's gaps of these glasses can miss those of real films by about 2 eV either way. Silica's is 9.9 eV against a measured 8.9 (Afanas'ev and Stesmans, 2000), and MgO's barriers on GaN are 2.3 eV for holes and 0.1 for electrons, against a measured 1.2 and 2.8 (Supardan and colleagues, 2019)."], "quench_ps": 13.8, "partly_crystallised": false, "strongest_bragg_peak_of_the_cations": 0.205, "barriers_ev": {"electrons": 1.829, "holes": 1.069}, "r2scan_gap_at_one_k_point_ev": 2.761, "largest_force_left_ev_angstrom": 0.761, "structure_from_learned_potential": {"lattice_angstrom": [[9.228, 5.328, 0.0], [-9.228, 5.328, 0.0], [0.0, 0.0, 47.044]], "sites_fractional": [["Si", 0.0015, 0.5023, 0.5832], ["Si", 0.1663, 0.832, 0.5832], ["Si", 0.002, 0.0021, 0.5815], ["Si", 0.1665, 0.3315, 0.5812], ["Si", 0.3321, 0.6671, 0.5826], ["Si", 0.3312, 0.1672, 0.5809], ["Si", 0.5026, 0.5021, 0.5825], ["Si", 0.6646, 0.8304, 0.5823], ["Si", 0.5039, 0.0035, 0.582], ["Si", 0.6668, 0.3296, 0.5821], ["Si", 0.8285, 0.6653, 0.5836], ["Si", 0.8295, 0.1667, 0.5817], ["C", 0.1663, 0.6671, 0.5687], ["C", 0.3336, 0.0002, 0.5701], ["C", 0.1661, 0.1666, 0.5673], ["C", 0.3332, 0.4998, 0.5698], ["C", 0.4995, 0.8341, 0.5696], ["C", 0.5005, 0.3329, 0.5698], ["C", 0.6663, 0.6669, 0.5681], ["C", 0.833, 0.0, 0.5701], ["C", 0.6666, 0.1667, 0.5672], ["C", 0.8327, 0.4996, 0.5703], ["C", 0.999, 0.8328, 0.5703], ["C", 0.9995, 0.3334, 0.57], ["Si", 0.1665, 0.6667, 0.529], ["Si", 0.3333, 0.9997, 0.5292], ["Si", 0.1665, 0.1666, 0.528], ["Si", 0.3334, 0.5002, 0.5291], ["Si", 0.4997, 0.8333, 0.5291], ["Si", 0.5004, 0.3334, 0.5291], ["Si", 0.6667, 0.6667, 0.5287], ["Si", 0.8331, 0.9998, 0.5291], ["Si", 0.6666, 0.1667, 0.5281], ["Si", 0.8332, 0.5001, 0.5295], ["Si", 0.9996, 0.8329, 0.5294], ["Si", 0.9998, 0.3336, 0.5291], ["C", 0.1667, 0.5, 0.5157], ["C", 0.3333, 0.8333, 0.5157], ["C", 0.1667, 1.0, 0.5157], ["C", 0.3333, 0.3333, 0.5157], ["C", 0.5, 0.6667, 0.5157], ["C", 0.5, 0.1667, 0.5157], ["C", 0.6667, 0.5, 0.5157], ["C", 0.8333, 0.8333, 0.5157], ["C", 0.6667, 1.0, 0.5157], ["C", 0.8333, 0.3333, 0.5157], ["C", 0.0, 0.6667, 0.5157], ["C", 0.0, 0.1667, 0.5157], ["Si", 0.1667, 0.5, 0.4755], ["Si", 0.3333, 0.8333, 0.4755], ["Si", 0.1667, 1.0, 0.4755], ["Si", 0.3333, 0.3333, 0.4755], ["Si", 0.5, 0.6667, 0.4755], ["Si", 0.5, 0.1667, 0.4755], ["Si", 0.6667, 0.5, 0.4755], ["Si", 0.8333, 0.8333, 0.4755], ["Si", 0.6667, 1.0, 0.4755], ["Si", 0.8333, 0.3333, 0.4755], ["Si", 0.0, 0.6667, 0.4755], ["Si", 0.0, 0.1667, 0.4755], ["C", 0.1667, 0.6667, 0.4621], ["C", 0.3333, 0.0, 0.4621], ["C", 0.1667, 0.1667, 0.4621], ["C", 0.3333, 0.5, 0.4621], ["C", 0.5, 0.8333, 0.4621], ["C", 0.5, 0.3333, 0.4621], ["C", 0.6667, 0.6667, 0.4621], ["C", 0.8333, 0.0, 0.4621], ["C", 0.6667, 0.1667, 0.4621], ["C", 0.8333, 0.5, 0.4621], ["C", 0.0, 0.8333, 0.4621], ["C", 0.0, 0.3333, 0.4621], ["Si", 0.1667, 0.6667, 0.4219], ["Si", 0.3333, 0.0, 0.4219], ["Si", 0.1667, 0.1667, 0.4219], ["Si", 0.3333, 0.5, 0.4219], ["Si", 0.5, 0.8333, 0.4219], ["Si", 0.5, 0.3333, 0.4219], ["Si", 0.6667, 0.6667, 0.4219], ["Si", 0.8333, 0.0, 0.4219], ["Si", 0.6667, 0.1667, 0.4219], ["Si", 0.8333, 0.5, 0.4219], ["Si", 0.0, 0.8333, 0.4219], ["Si", 0.0, 0.3333, 0.4219], ["C", 1.0, 0.5, 0.4087], ["C", 0.1667, 0.8333, 0.4087], ["C", 0.0, 0.0, 0.4087], ["C", 0.1667, 0.3333, 0.4087], ["C", 0.3333, 0.6667, 0.4087], ["C", 0.3333, 0.1667, 0.4087], ["C", 0.5, 0.5, 0.4087], ["C", 0.6667, 0.8333, 0.4087], ["C", 0.5, 1.0, 0.4087], ["C", 0.6667, 0.3333, 0.4087], ["C", 0.8333, 0.6667, 0.4087], ["C", 0.8333, 0.1667, 0.4087], ["Si", 1.0, 0.5, 0.3684], ["Si", 0.1667, 0.8333, 0.3684], ["Si", 0.0, 0.0, 0.3684], ["Si", 0.1667, 0.3333, 0.3684], ["Si", 0.3333, 0.6667, 0.3684], ["Si", 0.3333, 0.1667, 0.3684], ["Si", 0.5, 0.5, 0.3684], ["Si", 0.6667, 0.8333, 0.3684], ["Si", 0.5, 1.0, 0.3684], ["Si", 0.6667, 0.3333, 0.3684], ["Si", 0.8333, 0.6667, 0.3684], ["Si", 0.8333, 0.1667, 0.3684], ["C", 0.1667, 0.6667, 0.355], ["C", 0.3333, 0.0, 0.355], ["C", 0.1667, 0.1667, 0.355], ["C", 0.3333, 0.5, 0.355], ["C", 0.5, 0.8333, 0.355], ["C", 0.5, 0.3333, 0.355], ["C", 0.6667, 0.6667, 0.355], ["C", 0.8333, 0.0, 0.355], ["C", 0.6667, 0.1667, 0.355], ["C", 0.8333, 0.5, 0.355], ["C", 0.0, 0.8333, 0.355], ["C", 0.0, 0.3333, 0.355], ["H", 0.1667, 0.6667, 0.3323], ["H", 0.3333, 0.0, 0.3323], ["H", 0.1667, 0.1667, 0.3323], ["H", 0.3333, 0.5, 0.3323], ["H", 0.5, 0.8333, 0.3323], ["H", 0.5, 0.3333, 0.3323], ["H", 0.6667, 0.6667, 0.3323], ["H", 0.8333, 0.0, 0.3323], ["H", 0.6667, 0.1667, 0.3323], ["H", 0.8333, 0.5, 0.3323], ["H", 0.0, 0.8333, 0.3323], ["H", 0.0, 0.3333, 0.3323], ["Si", 0.997, 0.5063, 0.9992], ["Si", 0.1663, 0.838, 0.0026], ["Si", 0.0017, 0.0068, 0.0019], ["Si", 0.1647, 0.3343, 0.0008], ["Si", 0.3316, 0.6781, 0.0], ["Si", 0.3276, 0.1688, 0.0032], ["Si", 0.4981, 0.502, 0.0001], ["Si", 0.6608, 0.8378, 0.999], ["Si", 0.4956, 0.0031, 0.0013], ["Si", 0.6631, 0.3435, 0.9994], ["Si", 0.8322, 0.6779, 0.9999], ["Si", 0.8271, 0.163, 0.9972], ["C", 0.163, 0.6685, 0.014], ["C", 0.3318, 0.0044, 0.015], ["C", 0.1646, 0.1719, 0.016], ["C", 0.3313, 0.5065, 0.0114], ["C", 0.4973, 0.8382, 0.0144], ["C", 0.4963, 0.3358, 0.014], ["C", 0.6621, 0.6702, 0.013], ["C", 0.8313, 0.0012, 0.0129], ["C", 0.6647, 0.1729, 0.0113], ["C", 0.8319, 0.5069, 0.0126], ["C", 0.0008, 0.8394, 0.0139], ["C", 0.9957, 0.3352, 0.011], ["Si", 0.1659, 0.6664, 0.0539], ["Si", 0.3333, 0.0007, 0.0546], ["Si", 0.1661, 0.1675, 0.0549], ["Si", 0.3333, 0.5016, 0.0531], ["Si", 0.4997, 0.8339, 0.0539], ["Si", 0.4999, 0.3339, 0.054], ["Si", 0.6658, 0.6674, 0.0533], ["Si", 0.8327, 0.0002, 0.0532], ["Si", 0.6667, 0.1679, 0.0528], ["Si", 0.8332, 0.5012, 0.0532], ["Si", 0.9999, 0.8342, 0.054], ["Si", 0.9988, 0.3332, 0.0527], ["C", 0.1667, 0.5, 0.0668], ["C", 0.3333, 0.8333, 0.0668], ["C", 0.1667, 1.0, 0.0668], ["C", 0.3333, 0.3333, 0.0668], ["C", 0.5, 0.6667, 0.0668], ["C", 0.5, 0.1667, 0.0668], ["C", 0.6667, 0.5, 0.0668], ["C", 0.8333, 0.8333, 0.0668], ["C", 0.6667, 1.0, 0.0668], ["C", 0.8333, 0.3333, 0.0668], ["C", 0.0, 0.6667, 0.0668], ["C", 0.0, 0.1667, 0.0668], ["Si", 0.1667, 0.5, 0.107], ["Si", 0.3333, 0.8333, 0.107], ["Si", 0.1667, 1.0, 0.107], ["Si", 0.3333, 0.3333, 0.107], ["Si", 0.5, 0.6667, 0.107], ["Si", 0.5, 0.1667, 0.107], ["Si", 0.6667, 0.5, 0.107], ["Si", 0.8333, 0.8333, 0.107], ["Si", 0.6667, 1.0, 0.107], ["Si", 0.8333, 0.3333, 0.107], ["Si", 0.0, 0.6667, 0.107], ["Si", 0.0, 0.1667, 0.107], ["C", 0.1667, 0.6667, 0.1204], ["C", 0.3333, 0.0, 0.1204], ["C", 0.1667, 0.1667, 0.1204], ["C", 0.3333, 0.5, 0.1204], ["C", 0.5, 0.8333, 0.1204], ["C", 0.5, 0.3333, 0.1204], ["C", 0.6667, 0.6667, 0.1204], ["C", 0.8333, 0.0, 0.1204], ["C", 0.6667, 0.1667, 0.1204], ["C", 0.8333, 0.5, 0.1204], ["C", 0.0, 0.8333, 0.1204], ["C", 0.0, 0.3333, 0.1204], ["Si", 0.1667, 0.6667, 0.1606], ["Si", 0.3333, 0.0, 0.1606], ["Si", 0.1667, 0.1667, 0.1606], ["Si", 0.3333, 0.5, 0.1606], ["Si", 0.5, 0.8333, 0.1606], ["Si", 0.5, 0.3333, 0.1606], ["Si", 0.6667, 0.6667, 0.1606], ["Si", 0.8333, 0.0, 0.1606], ["Si", 0.6667, 0.1667, 0.1606], ["Si", 0.8333, 0.5, 0.1606], ["Si", 0.0, 0.8333, 0.1606], ["Si", 0.0, 0.3333, 0.1606], ["C", 1.0, 0.5, 0.1738], ["C", 0.1667, 0.8333, 0.1738], ["C", 0.0, 0.0, 0.1738], ["C", 0.1667, 0.3333, 0.1738], ["C", 0.3333, 0.6667, 0.1738], ["C", 0.3333, 0.1667, 0.1738], ["C", 0.5, 0.5, 0.1738], ["C", 0.6667, 0.8333, 0.1738], ["C", 0.5, 1.0, 0.1738], ["C", 0.6667, 0.3333, 0.1738], ["C", 0.8333, 0.6667, 0.1738], ["C", 0.8333, 0.1667, 0.1738], ["Si", 1.0, 0.5, 0.2141], ["Si", 0.1667, 0.8333, 0.2141], ["Si", 0.0, 0.0, 0.2141], ["Si", 0.1667, 0.3333, 0.2141], ["Si", 0.3333, 0.6667, 0.2141], ["Si", 0.3333, 0.1667, 0.2141], ["Si", 0.5, 0.5, 0.2141], ["Si", 0.6667, 0.8333, 0.2141], ["Si", 0.5, 1.0, 0.2141], ["Si", 0.6667, 0.3333, 0.2141], ["Si", 0.8333, 0.6667, 0.2141], ["Si", 0.8333, 0.1667, 0.2141], ["C", 0.1667, 0.6667, 0.2275], ["C", 0.3333, 0.0, 0.2275], ["C", 0.1667, 0.1667, 0.2275], ["C", 0.3333, 0.5, 0.2275], ["C", 0.5, 0.8333, 0.2275], ["C", 0.5, 0.3333, 0.2275], ["C", 0.6667, 0.6667, 0.2275], ["C", 0.8333, 0.0, 0.2275], ["C", 0.6667, 0.1667, 0.2275], ["C", 0.8333, 0.5, 0.2275], ["C", 0.0, 0.8333, 0.2275], ["C", 0.0, 0.3333, 0.2275], ["H", 0.1667, 0.6667, 0.2502], ["H", 0.3333, 0.0, 0.2502], ["H", 0.1667, 0.1667, 0.2502], ["H", 0.3333, 0.5, 0.2502], ["H", 0.5, 0.8333, 0.2502], ["H", 0.5, 0.3333, 0.2502], ["H", 0.6667, 0.6667, 0.2502], ["H", 0.8333, 0.0, 0.2502], ["H", 0.6667, 0.1667, 0.2502], ["H", 0.8333, 0.5, 0.2502], ["H", 0.0, 0.8333, 0.2502], ["H", 0.0, 0.3333, 0.2502], ["P", 0.3245, 0.851, 0.9524], ["Ti", 0.2321, 0.6061, 0.7072], ["O", 0.6399, 0.8484, 0.9655], ["Ti", 0.6587, 0.6724, 0.6375], ["O", 0.9728, 0.2836, 0.8151], ["O", 0.1805, 0.8965, 0.8212], ["O", 0.6996, 0.8807, 0.7056], ["O", 0.8135, 0.1558, 0.9082], ["O", 0.2005, 0.5221, 0.8369], ["O", 0.6775, 0.1818, 0.7761], ["O", 0.1811, 0.6591, 0.6732], ["O", 0.3725, 0.0706, 0.6751], ["O", 0.9304, 0.4448, 0.7841], ["O", 0.1765, 0.1733, 0.6602], ["O", 0.5237, 0.6139, 0.6679], ["O", 0.7065, 0.8825, 0.808], ["P", 0.365, 0.2881, 0.8403], ["O", 0.2951, 0.4742, 0.6965], ["O", 0.4327, 0.4155, 0.8196], ["O", 0.3294, 0.706, 0.8809], ["P", 0.9033, 0.893, 0.8664], ["O", 0.4666, 0.2961, 0.9266], ["O", 0.1993, 0.2028, 0.8394], ["O", 0.4699, 0.1189, 0.7444], ["Ti", 0.8303, 0.7308, 0.9271], ["O", 0.5982, 0.966, 0.7457], ["O", 0.189, 0.8456, 0.9678], ["O", 0.6678, 0.5525, 0.926], ["O", 0.2657, 0.0721, 0.7777], ["O", 0.5713, 0.8798, 0.9052], ["Ti", 0.4355, 0.4792, 0.7818], ["O", 0.5384, 0.5913, 0.7206], ["Ti", 0.1164, 0.464, 0.8023], ["O", 0.8073, 0.8105, 0.6651], ["P", 0.8049, 0.9291, 0.6822], ["O", 0.0006, 0.5232, 0.9642], ["O", 0.928, 0.3782, 0.875], ["O", 0.2545, 0.1245, 0.7256], ["O", 0.0361, 0.0346, 0.967], ["O", 0.0168, 0.5144, 0.6179], ["P", 0.6683, 0.1657, 0.6314], ["O", 0.8104, 0.1373, 0.9634], ["O", 0.9081, 0.7083, 0.7896], ["O", 0.4315, 0.189, 0.8356], ["O", 0.4631, 0.3753, 0.6889], ["O", 0.242, 0.4345, 0.7822], ["O", 0.4606, 0.9799, 0.87], ["P", 0.3466, 0.1613, 0.7522], ["O", 0.8042, 0.1665, 0.6164], ["O", 0.0838, 0.5452, 0.7326], ["O", 0.8392, 0.7126, 0.9667], ["O", 0.3015, 0.1627, 0.9682], ["O", 0.8083, 0.6627, 0.6179], ["O", 0.9681, 0.6674, 0.9245], ["Ti", 0.1404, 0.5419, 0.8711], ["O", 0.1709, 0.3059, 0.9658], ["O", 0.1473, 0.8111, 0.7524], ["Ti", 0.242, 0.8802, 0.7857], ["Ti", 0.317, 0.1748, 0.6871], ["Ti", 0.5726, 0.7693, 0.7406], ["O", 0.3266, 0.7128, 0.9653], ["O", 0.6738, 0.1658, 0.662], ["O", 0.5313, 0.0299, 0.6168], ["O", 0.1383, 0.6715, 0.7957], ["O", 0.517, 0.5142, 0.6166], ["O", 0.6423, 0.5472, 0.7815], ["O", 0.3931, 0.7358, 0.7221], ["O", 0.3904, 0.3332, 0.8721], ["O", 0.7173, 0.3263, 0.8316], ["O", 0.4166, 0.3222, 0.7585], ["O", 0.1144, 0.5478, 0.916], ["O", 0.165, 0.304, 0.6167], ["P", 0.4705, 0.848, 0.8794], ["O", 0.9037, 0.0802, 0.6753], ["P", 0.8168, 0.2903, 0.8969], ["O", 0.174, 0.1678, 0.9226], ["O", 0.6585, 0.3771, 0.9652], ["P", 0.7813, 0.6637, 0.7676], ["P", 0.686, 0.933, 0.8352], ["O", 0.1687, 0.8229, 0.6178], ["Ti", 0.0205, 0.7305, 0.8259], ["O", 0.6589, 0.8171, 0.617], ["P", 0.5498, 0.0521, 0.7628], ["Ti", 0.0122, 0.6191, 0.7588], ["Ti", 0.1852, 0.2264, 0.8811], ["P", 0.1677, 0.1686, 0.6288], ["O", 0.8249, 0.7677, 0.8875], ["O", 0.4416, 0.9563, 0.7859], ["O", 0.0377, 0.0175, 0.879], ["Ti", 0.5808, 0.1709, 0.8518], ["O", 0.3042, 0.169, 0.6161], ["O", 0.9195, 0.8226, 0.8399], ["O", 0.8429, 0.3951, 0.9238], ["O", 0.6815, 0.0775, 0.834], ["O", 0.8369, 0.5981, 0.7442], ["O", 0.4952, 0.4828, 0.9653], ["P", 0.172, 0.1686, 0.9537], ["Ti", 0.7247, 0.983, 0.9343], ["O", 0.8386, 0.9136, 0.929], ["O", 0.0301, 0.0318, 0.6169], ["Ti", 0.1708, 0.6693, 0.6358], ["O", 0.6655, 0.3011, 0.617], ["O", 0.3218, 0.6678, 0.6173], ["Ti", 0.8114, 0.2827, 0.8049], ["O", 0.0498, 0.6408, 0.8552], ["O", 0.7598, 0.7833, 0.755], ["O", 0.1515, 0.3641, 0.8834], ["O", 0.4646, 0.9837, 0.9664], ["O", 0.3161, 0.8656, 0.9221], ["P", 0.5658, 0.4179, 0.9439], ["O", 0.6637, 0.251, 0.8868], ["P", 0.4566, 0.5142, 0.6938], ["O", 0.8082, 0.9653, 0.8586], ["O", 0.4835, 0.6656, 0.7712], ["O", 0.5468, 0.819, 0.8522], ["P", 0.9889, 0.5393, 0.9312]]}, "structure_after_r2scan": {"lattice_angstrom": [[9.228, 5.328, 0.0], [-9.228, 5.328, 0.0], [0.0, 0.0, 47.044]], "sites_fractional": [["Si", 0.0048, 0.5021, 0.5836], ["Si", 0.1686, 0.831, 0.5835], ["Si", 0.004, 0.002, 0.5814], ["Si", 0.1685, 0.331, 0.5815], ["Si", 0.3346, 0.667, 0.5822], ["Si", 0.3334, 0.1671, 0.5808], ["Si", 0.5051, 0.503, 0.5828], ["Si", 0.6665, 0.8298, 0.5826], ["Si", 0.5054, 0.0029, 0.5819], ["Si", 0.6684, 0.3293, 0.5822], ["Si", 0.8326, 0.6651, 0.5826], ["Si", 0.8311, 0.1662, 0.5818], ["C", 0.1683, 0.6666, 0.5685], ["C", 0.3353, 1.0, 0.5701], ["C", 0.168, 0.1667, 0.5672], ["C", 0.3348, 0.4992, 0.5698], ["C", 0.5017, 0.8341, 0.5695], ["C", 0.5025, 0.3334, 0.5698], ["C", 0.6689, 0.6669, 0.5679], ["C", 0.8348, 0.9999, 0.5701], ["C", 0.6682, 0.1665, 0.5672], ["C", 0.8352, 0.4986, 0.5702], ["C", 0.0018, 0.8332, 0.5701], ["C", 0.0014, 0.3328, 0.5702], ["Si", 0.1667, 0.6666, 0.529], ["Si", 0.3335, 0.9995, 0.5293], ["Si", 0.1667, 0.1667, 0.5281], ["Si", 0.3335, 0.4999, 0.5293], ["Si", 0.5002, 0.8334, 0.5292], ["Si", 0.5008, 0.3336, 0.5292], ["Si", 0.6669, 0.6667, 0.5287], ["Si", 0.8333, 0.9997, 0.5293], ["Si", 0.6668, 0.1666, 0.5283], ["Si", 0.8337, 0.4997, 0.5295], ["Si", 0.0002, 0.833, 0.5294], ["Si", 0.0002, 0.3335, 0.5294], ["C", 0.1667, 0.5, 0.5157], ["C", 0.3333, 0.8333, 0.5157], ["C", 0.1667, 1.0, 0.5157], ["C", 0.3333, 0.3333, 0.5157], ["C", 0.5, 0.6667, 0.5157], ["C", 0.5, 0.1667, 0.5157], ["C", 0.6667, 0.5, 0.5157], ["C", 0.8333, 0.8333, 0.5157], ["C", 0.6667, 1.0, 0.5157], ["C", 0.8333, 0.3333, 0.5157], ["C", 0.0, 0.6667, 0.5157], ["C", 0.0, 0.1667, 0.5157], ["Si", 0.1667, 0.5, 0.4755], ["Si", 0.3333, 0.8333, 0.4755], ["Si", 0.1667, 1.0, 0.4755], ["Si", 0.3333, 0.3333, 0.4755], ["Si", 0.5, 0.6667, 0.4755], ["Si", 0.5, 0.1667, 0.4755], ["Si", 0.6667, 0.5, 0.4755], ["Si", 0.8333, 0.8333, 0.4755], ["Si", 0.6667, 1.0, 0.4755], ["Si", 0.8333, 0.3333, 0.4755], ["Si", 0.0, 0.6667, 0.4755], ["Si", 0.0, 0.1667, 0.4755], ["C", 0.1667, 0.6667, 0.4621], ["C", 0.3333, 0.0, 0.4621], ["C", 0.1667, 0.1667, 0.4621], ["C", 0.3333, 0.5, 0.4621], ["C", 0.5, 0.8333, 0.4621], ["C", 0.5, 0.3333, 0.4621], ["C", 0.6667, 0.6667, 0.4621], ["C", 0.8333, 0.0, 0.4621], ["C", 0.6667, 0.1667, 0.4621], ["C", 0.8333, 0.5, 0.4621], ["C", 0.0, 0.8333, 0.4621], ["C", 0.0, 0.3333, 0.4621], ["Si", 0.1667, 0.6667, 0.4219], ["Si", 0.3333, 0.0, 0.4219], ["Si", 0.1667, 0.1667, 0.4219], ["Si", 0.3333, 0.5, 0.4219], ["Si", 0.5, 0.8333, 0.4219], ["Si", 0.5, 0.3333, 0.4219], ["Si", 0.6667, 0.6667, 0.4219], ["Si", 0.8333, 0.0, 0.4219], ["Si", 0.6667, 0.1667, 0.4219], ["Si", 0.8333, 0.5, 0.4219], ["Si", 0.0, 0.8333, 0.4219], ["Si", 0.0, 0.3333, 0.4219], ["C", 1.0, 0.5, 0.4087], ["C", 0.1667, 0.8333, 0.4087], ["C", 0.0, 0.0, 0.4087], ["C", 0.1667, 0.3333, 0.4087], ["C", 0.3333, 0.6667, 0.4087], ["C", 0.3333, 0.1667, 0.4087], ["C", 0.5, 0.5, 0.4087], ["C", 0.6667, 0.8333, 0.4087], ["C", 0.5, 1.0, 0.4087], ["C", 0.6667, 0.3333, 0.4087], ["C", 0.8333, 0.6667, 0.4087], ["C", 0.8333, 0.1667, 0.4087], ["Si", 1.0, 0.5, 0.3684], ["Si", 0.1667, 0.8333, 0.3684], ["Si", 0.0, 0.0, 0.3684], ["Si", 0.1667, 0.3333, 0.3684], ["Si", 0.3333, 0.6667, 0.3684], ["Si", 0.3333, 0.1667, 0.3684], ["Si", 0.5, 0.5, 0.3684], ["Si", 0.6667, 0.8333, 0.3684], ["Si", 0.5, 1.0, 0.3684], ["Si", 0.6667, 0.3333, 0.3684], ["Si", 0.8333, 0.6667, 0.3684], ["Si", 0.8333, 0.1667, 0.3684], ["C", 0.1667, 0.6667, 0.355], ["C", 0.3333, 0.0, 0.355], ["C", 0.1667, 0.1667, 0.355], ["C", 0.3333, 0.5, 0.355], ["C", 0.5, 0.8333, 0.355], ["C", 0.5, 0.3333, 0.355], ["C", 0.6667, 0.6667, 0.355], ["C", 0.8333, 0.0, 0.355], ["C", 0.6667, 0.1667, 0.355], ["C", 0.8333, 0.5, 0.355], ["C", 0.0, 0.8333, 0.355], ["C", 0.0, 0.3333, 0.355], ["H", 0.1667, 0.6667, 0.3323], ["H", 0.3333, 0.0, 0.3323], ["H", 0.1667, 0.1667, 0.3323], ["H", 0.3333, 0.5, 0.3323], ["H", 0.5, 0.8333, 0.3323], ["H", 0.5, 0.3333, 0.3323], ["H", 0.6667, 0.6667, 0.3323], ["H", 0.8333, 0.0, 0.3323], ["H", 0.6667, 0.1667, 0.3323], ["H", 0.8333, 0.5, 0.3323], ["H", 0.0, 0.8333, 0.3323], ["H", 0.0, 0.3333, 0.3323], ["Si", 0.9963, 0.4987, 0.9989], ["Si", 0.1649, 0.8333, 0.0017], ["Si", 0.998, 0.0013, 0.003], ["Si", 0.1624, 0.3305, 0.0014], ["Si", 0.3304, 0.6732, 1.0], ["Si", 0.3252, 0.1643, 0.0032], ["Si", 0.497, 0.4988, 0.9995], ["Si", 0.6606, 0.8321, 0.9999], ["Si", 0.4938, 0.9981, 0.0007], ["Si", 0.6562, 0.3347, 0.9976], ["Si", 0.8316, 0.6708, 0.9993], ["Si", 0.8254, 0.1568, 0.9971], ["C", 0.1611, 0.6641, 0.0138], ["C", 0.3303, 0.0004, 0.0147], ["C", 0.1628, 0.1678, 0.0164], ["C", 0.3305, 0.5028, 0.0114], ["C", 0.4964, 0.8341, 0.0143], ["C", 0.4942, 0.3323, 0.0136], ["C", 0.6623, 0.665, 0.0129], ["C", 0.829, 0.9968, 0.0139], ["C", 0.6624, 0.1686, 0.0106], ["C", 0.8281, 0.4986, 0.0112], ["C", 0.999, 0.8339, 0.0137], ["C", 0.9937, 0.33, 0.0116], ["Si", 0.1655, 0.6658, 0.0536], ["Si", 0.333, 1.0, 0.0542], ["Si", 0.1659, 0.1669, 0.055], ["Si", 0.3332, 0.5011, 0.053], ["Si", 0.4994, 0.8334, 0.0538], ["Si", 0.4997, 0.3334, 0.0536], ["Si", 0.6659, 0.6664, 0.0531], ["Si", 0.8324, 0.9995, 0.0535], ["Si", 0.6662, 0.1674, 0.0524], ["Si", 0.8322, 0.4993, 0.0525], ["Si", 0.9997, 0.8331, 0.0538], ["Si", 0.9983, 0.3321, 0.0527], ["C", 0.1667, 0.5, 0.0668], ["C", 0.3333, 0.8333, 0.0668], ["C", 0.1667, 1.0, 0.0668], ["C", 0.3333, 0.3333, 0.0668], ["C", 0.5, 0.6667, 0.0668], ["C", 0.5, 0.1667, 0.0668], ["C", 0.6667, 0.5, 0.0668], ["C", 0.8333, 0.8333, 0.0668], ["C", 0.6667, 1.0, 0.0668], ["C", 0.8333, 0.3333, 0.0668], ["C", 0.0, 0.6667, 0.0668], ["C", 0.0, 0.1667, 0.0668], ["Si", 0.1667, 0.5, 0.107], ["Si", 0.3333, 0.8333, 0.107], ["Si", 0.1667, 1.0, 0.107], ["Si", 0.3333, 0.3333, 0.107], ["Si", 0.5, 0.6667, 0.107], ["Si", 0.5, 0.1667, 0.107], ["Si", 0.6667, 0.5, 0.107], ["Si", 0.8333, 0.8333, 0.107], ["Si", 0.6667, 1.0, 0.107], ["Si", 0.8333, 0.3333, 0.107], ["Si", 0.0, 0.6667, 0.107], ["Si", 0.0, 0.1667, 0.107], ["C", 0.1667, 0.6667, 0.1204], ["C", 0.3333, 0.0, 0.1204], ["C", 0.1667, 0.1667, 0.1204], ["C", 0.3333, 0.5, 0.1204], ["C", 0.5, 0.8333, 0.1204], ["C", 0.5, 0.3333, 0.1204], ["C", 0.6667, 0.6667, 0.1204], ["C", 0.8333, 0.0, 0.1204], ["C", 0.6667, 0.1667, 0.1204], ["C", 0.8333, 0.5, 0.1204], ["C", 0.0, 0.8333, 0.1204], ["C", 0.0, 0.3333, 0.1204], ["Si", 0.1667, 0.6667, 0.1606], ["Si", 0.3333, 0.0, 0.1606], ["Si", 0.1667, 0.1667, 0.1606], ["Si", 0.3333, 0.5, 0.1606], ["Si", 0.5, 0.8333, 0.1606], ["Si", 0.5, 0.3333, 0.1606], ["Si", 0.6667, 0.6667, 0.1606], ["Si", 0.8333, 0.0, 0.1606], ["Si", 0.6667, 0.1667, 0.1606], ["Si", 0.8333, 0.5, 0.1606], ["Si", 0.0, 0.8333, 0.1606], ["Si", 0.0, 0.3333, 0.1606], ["C", 1.0, 0.5, 0.1738], ["C", 0.1667, 0.8333, 0.1738], ["C", 0.0, 0.0, 0.1738], ["C", 0.1667, 0.3333, 0.1738], ["C", 0.3333, 0.6667, 0.1738], ["C", 0.3333, 0.1667, 0.1738], ["C", 0.5, 0.5, 0.1738], ["C", 0.6667, 0.8333, 0.1738], ["C", 0.5, 1.0, 0.1738], ["C", 0.6667, 0.3333, 0.1738], ["C", 0.8333, 0.6667, 0.1738], ["C", 0.8333, 0.1667, 0.1738], ["Si", 1.0, 0.5, 0.2141], ["Si", 0.1667, 0.8333, 0.2141], ["Si", 0.0, 0.0, 0.2141], ["Si", 0.1667, 0.3333, 0.2141], ["Si", 0.3333, 0.6667, 0.2141], ["Si", 0.3333, 0.1667, 0.2141], ["Si", 0.5, 0.5, 0.2141], ["Si", 0.6667, 0.8333, 0.2141], ["Si", 0.5, 1.0, 0.2141], ["Si", 0.6667, 0.3333, 0.2141], ["Si", 0.8333, 0.6667, 0.2141], ["Si", 0.8333, 0.1667, 0.2141], ["C", 0.1667, 0.6667, 0.2275], ["C", 0.3333, 0.0, 0.2275], ["C", 0.1667, 0.1667, 0.2275], ["C", 0.3333, 0.5, 0.2275], ["C", 0.5, 0.8333, 0.2275], ["C", 0.5, 0.3333, 0.2275], ["C", 0.6667, 0.6667, 0.2275], ["C", 0.8333, 0.0, 0.2275], ["C", 0.6667, 0.1667, 0.2275], ["C", 0.8333, 0.5, 0.2275], ["C", 0.0, 0.8333, 0.2275], ["C", 0.0, 0.3333, 0.2275], ["H", 0.1667, 0.6667, 0.2502], ["H", 0.3333, 0.0, 0.2502], ["H", 0.1667, 0.1667, 0.2502], ["H", 0.3333, 0.5, 0.2502], ["H", 0.5, 0.8333, 0.2502], ["H", 0.5, 0.3333, 0.2502], ["H", 0.6667, 0.6667, 0.2502], ["H", 0.8333, 0.0, 0.2502], ["H", 0.6667, 0.1667, 0.2502], ["H", 0.8333, 0.5, 0.2502], ["H", 0.0, 0.8333, 0.2502], ["H", 0.0, 0.3333, 0.2502], ["P", 0.3248, 0.842, 0.9518], ["Ti", 0.2744, 0.577, 0.7028], ["O", 0.6454, 0.8349, 0.9662], ["Ti", 0.6781, 0.6721, 0.6368], ["O", 0.0021, 0.2237, 0.816], ["O", 0.2107, 0.8108, 0.8176], ["O", 0.726, 0.7972, 0.7072], ["O", 0.8319, 0.1231, 0.9087], ["O", 0.2183, 0.4809, 0.8368], ["O", 0.704, 0.1201, 0.7761], ["O", 0.2161, 0.6538, 0.6727], ["O", 0.3441, 0.0217, 0.6658], ["O", 0.9681, 0.3775, 0.7817], ["O", 0.179, 0.1653, 0.6603], ["O", 0.6024, 0.5735, 0.6707], ["O", 0.7423, 0.8301, 0.8131], ["P", 0.4102, 0.2593, 0.8407], ["O", 0.3444, 0.4598, 0.6874], ["O", 0.4736, 0.3789, 0.8184], ["O", 0.3557, 0.6814, 0.8802], ["P", 0.9677, 0.8956, 0.8684], ["O", 0.4287, 0.3018, 0.9237], ["O", 0.2471, 0.1876, 0.844], ["O", 0.5035, 0.0481, 0.7421], ["Ti", 0.8385, 0.7033, 0.9259], ["O", 0.6459, 0.9094, 0.7455], ["O", 0.1891, 0.8386, 0.9669], ["O", 0.6645, 0.5311, 0.9239], ["O", 0.294, 0.9902, 0.7745], ["O", 0.5786, 0.8557, 0.909], ["Ti", 0.4644, 0.4112, 0.7796], ["O", 0.5475, 0.5181, 0.7223], ["Ti", 0.1504, 0.3992, 0.8016], ["O", 0.838, 0.8438, 0.6596], ["P", 0.844, 0.9017, 0.6889], ["O", 0.0078, 0.5007, 0.964], ["O", 0.968, 0.3357, 0.8759], ["O", 0.2889, 0.0556, 0.7229], ["O", 0.027, 0.027, 0.9682], ["O", 0.0248, 0.514, 0.6182], ["P", 0.6691, 0.1641, 0.6313], ["O", 0.8114, 0.1242, 0.9637], ["O", 0.9199, 0.6439, 0.7951], ["O", 0.4616, 0.1488, 0.8341], ["O", 0.4716, 0.3162, 0.6868], ["O", 0.2692, 0.3572, 0.7819], ["O", 0.4918, 0.9506, 0.8687], ["P", 0.3767, 0.0872, 0.7501], ["O", 0.8059, 0.1663, 0.6166], ["O", 0.1173, 0.4722, 0.7253], ["O", 0.8428, 0.6916, 0.9656], ["O", 0.2953, 0.1569, 0.9683], ["O", 0.8198, 0.6609, 0.6172], ["O", 0.9747, 0.6366, 0.9242], ["Ti", 0.1696, 0.5112, 0.871], ["O", 0.1654, 0.3006, 0.9665], ["O", 0.1711, 0.7361, 0.7488], ["Ti", 0.2714, 0.7956, 0.7821], ["Ti", 0.3082, 0.1249, 0.6849], ["Ti", 0.603, 0.706, 0.7423], ["O", 0.3272, 0.7055, 0.9652], ["O", 0.6741, 0.1636, 0.6619], ["O", 0.5336, 0.0285, 0.6167], ["O", 0.1961, 0.5932, 0.7866], ["O", 0.5232, 0.519, 0.6168], ["O", 0.6688, 0.4685, 0.779], ["O", 0.4267, 0.6851, 0.723], ["O", 0.4616, 0.3172, 0.871], ["O", 0.7551, 0.2848, 0.8289], ["O", 0.4433, 0.2456, 0.7578], ["O", 0.1339, 0.527, 0.9166], ["O", 0.1685, 0.3027, 0.6171], ["P", 0.4982, 0.8214, 0.8805], ["O", 0.9573, 0.0445, 0.6978], ["P", 0.8458, 0.2604, 0.8965], ["O", 0.1542, 0.1524, 0.9244], ["O", 0.6261, 0.3457, 0.9623], ["P", 0.8116, 0.5956, 0.7693], ["P", 0.7288, 0.8989, 0.8387], ["O", 0.1718, 0.8193, 0.6179], ["Ti", 0.0329, 0.6964, 0.8292], ["O", 0.6618, 0.8137, 0.617], ["P", 0.5847, 0.9878, 0.7617], ["Ti", 0.0565, 0.5402, 0.754], ["Ti", 0.2632, 0.2299, 0.8871], ["P", 0.1721, 0.1669, 0.6289], ["O", 0.8844, 0.7598, 0.8869], ["O", 0.4735, 0.8828, 0.7833], ["O", 0.0994, 0.0143, 0.882], ["Ti", 0.6158, 0.1377, 0.8498], ["O", 0.3087, 0.1702, 0.6158], ["O", 0.9953, 0.8403, 0.8406], ["O", 0.8636, 0.3671, 0.9224], ["O", 0.7148, 0.0361, 0.8339], ["O", 0.8819, 0.5414, 0.747], ["O", 0.4956, 0.4838, 0.9644], ["P", 0.162, 0.1608, 0.9551], ["Ti", 0.7367, 0.9611, 0.9353], ["O", 0.8396, 0.8789, 0.928], ["O", 0.0346, 0.0317, 0.6166], ["Ti", 0.1813, 0.6685, 0.6363], ["O", 0.6665, 0.2997, 0.617], ["O", 0.3282, 0.6682, 0.6169], ["Ti", 0.8446, 0.2251, 0.8039], ["O", 0.0621, 0.5984, 0.8568], ["O", 0.7879, 0.7136, 0.7564], ["O", 0.2284, 0.3662, 0.8856], ["O", 0.463, 0.9762, 0.9658], ["O", 0.3186, 0.8517, 0.9213], ["P", 0.5472, 0.4074, 0.942], ["O", 0.698, 0.2267, 0.8843], ["P", 0.4924, 0.4667, 0.6923], ["O", 0.8617, 0.9555, 0.8606], ["O", 0.5127, 0.6005, 0.7726], ["O", 0.5962, 0.7926, 0.8582], ["P", 0.0045, 0.5148, 0.9307]]}, "definitions": "The barrier for holes is the channel's valence edge less the insulator's, and that for electrons is the insulator's conduction edge less the channel's. By our own rule, the glass's valence edge passes over one filled level for every 20 anions, which in oxides usually puts it 0.2 to 0.7 eV under the highest, and with nitrogen can put it further. Its conduction edge passes over up to as many empty levels that are spread over fewer than ten atoms.", "run_times": ["r²SCAN and HSE06 on the channel's crystal (8 atoms): 8 s on 16 vCPUs (Intel Xeon).", "melt, quench and vibrations of the glass with PET-MAD, 6 runs (104 atoms): 1,196 to 1,385 s each on 4 vCPUs (Intel Xeon).", "r²SCAN relaxation of the glass in the DFT code, 6 runs (104 atoms): 151 to 1,055 s each on 16 vCPUs (AMD EPYC, Intel Xeon).", "levels of the glass in the DFT code, once with HSE06 and twice with dielectric-dependent PBE0, 6 runs (104 atoms): 420 to 605 s each on 16 vCPUs (AMD EPYC, Intel Xeon).", "melt and quench of the insulator on the channel with PET-MAD, 10 runs (284 atoms): 857 to 1,917 s each on 16 vCPUs (AMD EPYC, Intel Xeon).", "r²SCAN relaxation of the stack in the DFT code, 10 runs (380 atoms): 222 to 725 s each on 16 vCPUs (AMD EPYC, Intel Xeon)."]}